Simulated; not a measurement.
{"formula": "RbH2PO3", "space_group": "P2_1/c", "property": "point defect", "of": {"defect": "F on O's site", "site": ["O", "4e", 0.4497, 0.5149, 0.847]}, "method": {"name": "HSE06 supercell at one k-point, with the atoms held where r²SCAN left them after a search in PBEsol, and corrected for its size", "program": "VASP 6.6.1, with our DFT code for the band gap and the permittivities, and pydefect 0.10.1 for the correction"}, "notes": ["A charge more negative than −1 would be unusual for this defect, and isn't counted. Its last electrons may be trapped on the host's atoms beside it.", "Only the nearest neighbours are listed, so longer bonds may be left out.", "The remaining notes are on the crystal's structure and ground state.", "The gap in r²SCAN is typically 20 to 30% too narrow, by our tests."], "caution": "Some of these results are doubtful; see the notes after them.", "structure": {"cell": {"a": 7.547, "b": 8.695, "c": 12.535, "beta": 102.59}, "sites": [["Rb", "4e", 0.0531, 0.0192, 0.2305], ["Rb", "4e", 0.3992, 0.2408, 0.4875], ["H", "4e", 0.1945, 0.5906, 0.0187], ["H", "4e", 0.2676, 0.5916, 0.5487], ["H", "4e", 0.2357, 0.1505, 0.6931], ["H", "4e", 0.3704, 0.6384, 0.2444], ["P", "4e", 0.0719, 0.715, 0.0027], ["P", "4e", 0.4738, 0.5022, 0.2529], ["O", "4e", -0.0008, 0.7368, 0.1036], ["O", "4e", 0.062, 0.1891, 0.604], ["O", "4e", 0.1943, 0.6436, 0.4815], ["O", "4e", 0.3297, 0.1291, 0.7612], ["O", "4e", 0.395, 0.0052, 0.1374], ["O", "4e", 0.4497, 0.5149, 0.847]], "relaxed_in": "r²SCAN", "starting_structure": "a measured one from the Crystallography Open Database"}, "values": {"host_band_gap_eV": 8.1, "stable_charges": [1, -1], "further_charges_may_be_stable": true, "transition_levels": [{"charges": "+1/-1", "above_valence_band_eV": 4.91, "below_conduction_band_eV": 3.19}]}, "ground_state": {"method": "r²SCAN", "program": "our DFT code", "energy_above_hull_meV_per_atom": 4, "magnetic_order": "none"}, "notes_on_the_results": {"notes": ["Charges from +1 to −3 were calculated, in a supercell of 112 atoms whose images lie 11.5 Å apart. There, at one mean-value k-point, away from Γ, VASP relaxed 21 defect structures with PBEsol, and then, with r²SCAN, the best at each charge that the defect held. A relaxation stops, often at its first step in the second functional, once it is predicted to gain under 4 meV more in the first or 8 meV in the second, and that gain is counted. One that runs out of steps may have up to 50 meV left. The size correction (after Kumagai and Oba) uses a static permittivity of 4.7 to 5.6 by axis. Of three sites it is on the one that is lowest at a charge of +1, by 0.17 and 0.17 eV in PBEsol. Its other charges were started only there, and on another site its levels may differ. Of the six sites that O has, only three were calculated.", "VASP then ran HSE06 on five of the defect's structures and on the perfect cell, with the atoms held. Those are the states that were stable in r²SCAN or might become so, and the hybrid hasn't tested any other charge. The valence-band top is the perfect cell's highest level, moved by r²SCAN's step from its k-point to the true top, and the gap of 8.1 eV is HSE06's by our DFT code.", "The study in r²SCAN has these doubts. At a charge of −3, but for the move of the conduction-band bottom to HSE06's, electrons are bound hardly more deeply than in the perfect crystal, if at all, and may lie on the host. So that charge isn't counted. Whether a charge more negative than −1 is stable isn't known, since that turns on an energy that this method can't give. The hybrid ran only on its structures, so a level beside a charge of −3 isn't settled here either.", "As the Fermi level rises through the gap, the defect's charge seems to go from +1 to −1, then −3. (+1/−1) lies 4.91 eV above the valence-band top and 3.19 eV below the conduction-band bottom. It takes more than one electron at once (negative U), and there the charge 0 lies 0.60 eV higher. (−1/−3) isn't settled, and came out 6.79 eV above the valence-band top and 1.30 eV below the conduction-band bottom. It takes more than one electron at once (negative U), and there the charge −2 lies 0.60 eV higher.", "Counting from the valence-band top, the study from r²SCAN's energies, in the same gap, has (+1/−1) at 4.84 eV; (−1/−3) at 6.72 eV. Not all of that study's levels are settled.", "At a charge of +1, it has 1 P at 1.60 Å, where O had 1 P at 1.50 Å, and one H atom has moved 0.8 Å away from the defect's site. At a charge of −1, it has 2 H at 2.10 to 2.56 Å, 3 Rb at 2.58 to 2.73 Å and 1 P at 2.67 Å, where O had 1 P at 1.50 Å, 1 H at 2.37 Å and 1 Rb at 2.90 Å, and lies 1.3 Å off the site, and one H atom has moved 1.0 Å towards the defect's site. At a charge of −3, it has 2 H at 1.99 to 2.15 Å and 3 Rb at 2.64 to 2.68 Å, where O had 1 P at 1.50 Å (of which 1 P is now 3.40 Å away), and lies 1.4 Å off the site, and one O atom has moved 2.8 Å off its site.", "HSE06 often makes so wide a gap too narrow, by a few tenths of an eV or, in the widest, by over 2 eV, so levels may lie further from one edge or both than is given, and one just inside the true gap may be missed."], "on_the_method": {"known_error": "Twenty donors' levels were 0.13 eV from measured ones on average, but the eight deeper than 0.1 eV were 0.3 off and the worst 1.2."}}, "run_times": {"this_property": ["Our DFT code, r²SCAN single point (56 atoms, 12 k-points): 10 s on 16 vCPUs (AMD EPYC).", "Our DFT code, HSE06 single point with band energies (56 atoms, 12 k-points, bands at 2 k-points): 3.8 min on 32 vCPUs (AMD EPYC).", "Our DFT code, r²SCAN single point with band energies (56 atoms, 24 k-points, bands at 4 k-points): 12 s on 16 vCPUs (AMD EPYC).", "Our DFT code, r²SCAN DFPT Γ-point phonons, permittivity and Born charges with their ground state (56 atoms, 12 k-points, further k-points of its own for the field's response): 2.8 min on 16 vCPUs (AMD EPYC).", "pydefect, finite-size charge corrections, 27 runs: 2 to 4 s each on 4 vCPUs, summing to 73 s.", "Its runs, timed or not, include those on the perfect crystal, and the semilocal search for the defect's structures."]}}